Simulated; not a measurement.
{"layers_of": "SiH", "formula": "SiH", "series": "Only the coverage changes.", "face": "W(110)", "about": "Part of a network of reactions for the thermal atomic layer deposition of W on itself. The slab was cut from the crystal at rev-vdW-DF2's lattice (a = 3.172 Å), and is 6.7 Å thick, with its lowest 50% of atoms held. In rev-vdW-DF2's tests of this slab with Cl, CO and an adatom, a finer k-mesh than the energies' moved an energy of adsorption by up to 0.04 eV (2.1%), a wider cell (where the site was the same) by 0.010 eV (0.5%), and more held layers by 0.02 eV (0.8%), where the percentages are of those energies' mean size.", "method": "Plane-wave PAW DFT in our DFT code. rev-vdW-DF2 made the structures and vibrations, from starts that learned potentials proposed, and r²SCAN+rVV10, optB88-vdW and RPBE are single points on those structures. optB88-vdW is close kin to rev-vdW-DF2, so their agreement shows little. RPBE has no dispersion, so it binds large fragments too weakly, to the slab and to each other. A star marks what is adsorbed. Energies are electronic, with no zero-point energy unless they say so. PET-MAD ran with D3 dispersion. The slab is W64, with its lowest 32 atoms held, in a cell of 1.14 nm² by 22.5 Å, with a dipole correction. Its k-mesh is 3×3 for structures and 3×3 for energies, which are extrapolated from a Gaussian smearing of 0.2 eV. Each energy had a search for lower electronic states. rev-vdW-DF2's also tested for a magnet, and the other methods have spin only where it found one. Each layer is the lowest that was found with every copy whole and touching the slab, and with no atom of the slab over about 1.8 Å from its site. It has to repeat with the cell, so an order that doesn't fit is missed. Copies may not come within bonding distance, of about 1.25 single bonds, except by metal, Si or B atoms, or as bare P. Nothing here tests a layer against breaking up, or against a compound of the film.", "known_errors": ["Against 9 binding energies of H, O and small molecules on Ru, Rh and Ir, derived from measurements, the mean absolute error was 0.33 eV (29% of the mean size) in rev-vdW-DF2, 0.49 (43%) in r²SCAN+rVV10, 0.33 (29%) in optB88-vdW and 0.29 (25%) in RPBE. In rev-vdW-DF2, all of them were too strong. RPBE's error is mostly that of NH₃ and two alkanes, which it binds too weakly or not at all. In rev-vdW-DF2, 7 differences between them of over 0.2 eV (0.61 on average) were 25% off, and 100% had the right sign. So rev-vdW-DF2 missed our pass mark (0.2 eV and 25%, with differences under 50% off and 85% right in sign). Trends between faces are barely tested. No measured case had a halogen, a precursor or a large ligand, or was on Mo or a compound.", "Against the 7 densest layers seen in vacuum on Ru and Rh, the mean absolute error was 0.10 of a layer (17% of the mean size) in rev-vdW-DF2, 0.14 (23%) in r²SCAN+rVV10, 0.10 (17%) in optB88-vdW and 0.08 (14%) in RPBE. Ours end where one more molecule binds by under 30 kT, partly at assumed temperatures, and Cl's and Br's were 56% and 31% too dense in rev-vdW-DF2, though slow sticking may limit the measured ones. Against 2 measured falls of binding with coverage on Ru, the mean absolute error was 0.18 eV (41% of the mean size) in rev-vdW-DF2, 0.15 (34%) in r²SCAN+rVV10, 0.18 (40%) in optB88-vdW and 0.07 (16%) in RPBE. So rev-vdW-DF2 met our pass mark (20% in the layers, and 0.2 eV and 50% in the falls). No measured case was of a large ligand, or on Mo or a compound.", "For 42 random fragments and faces, a search twice as long from another seed differed by 0.010 eV a copy on average over 216 counts (4% of their mean change with coverage), and 0.24 at worst, where no atom of the slab had moved by over 0.8 Å. Where one had, it was 0.037 eV a copy on average over 69 counts (11% of their mean change with coverage), and 0.23 at worst.", "In 54 random cases with no spin in the narrower cells, VASP's r²SCAN+rVV10 gave the changes in a copy's mean energy with coverage within 0.011 eV of this program's on average (2.4% of their mean size), and 0.05 eV at worst."], "search": "At each count the learned potential PET-MAD began 64 to 96 relaxations, of ordered and random arrangements and of changes to the lowest. Another learned potential also ranked the lowest, with short anneals. DFT relaxed up to 4 of each count, and a lower one may exist.", "reaction": "SiH4(g) → SiH* + 1.5 H2(g)", "how_to_read": "A further copy's energy is the mean for those added since the row before. Structures have z from the clean slab's highest atom. Distances between copies leave out H. Only the last listed copy vibrates, with everything else still, and it needn't be a typical one.", "clean_face_in_rev-vdW-DF2": {"sides_Å": [[10.99, 0.0], [-3.66, 10.36]], "repeats_of_its_smallest_cell": 16, "work_function_eV": 5.02, "highest_atoms_Å": "W 0.00 0.00 -2.17; W -0.92 2.59 -2.17; W -1.83 5.18 -2.17; W -2.75 7.77 -2.17; W 2.75 0.00 -2.17; W 1.83 2.59 -2.17; W 0.92 5.18 -2.17; W 0.00 7.77 -2.17; W 5.49 0.00 -2.17; W 4.58 2.59 -2.17; W 3.66 5.18 -2.17; W 2.75 7.77 -2.17; W 8.24 0.00 -2.17; W 7.32 2.59 -2.17; W 6.41 5.18 -2.17; W 5.49 7.77 -2.17; W 0.92 1.30 0.00; W 0.00 3.88 0.00; W -0.92 6.47 0.00; W -1.83 9.06 0.00; W 3.66 1.30 0.00; W 2.75 3.88 0.00; W 1.83 6.47 0.00; W 0.92 9.06 0.00; W 6.41 1.29 0.00; W 5.49 3.89 0.00; W 4.58 6.47 0.00; W 3.66 9.06 0.00; W 9.16 1.29 0.00; W 8.24 3.88 0.00; W 7.32 6.47 0.00; W 6.41 9.06 0.00"}, "layers": [{"copies": 1, "per_nm²": 0.9, "each_further_copy_eV": {"rev-vdW-DF2": -1.68, "r²SCAN+rVV10": -1.9, "optB88-vdW": -1.54, "RPBE": -1.4, "range": "0.50 eV, 31% of their mean size (0.36 eV without RPBE)", "signs": "agree"}, "in_rev-vdW-DF2": {"copies_by_their_bonds": {"Si to 4 W": 1}, "bonds_to_the_slab_Å": {"Si–W": "2.47 to 2.81"}, "mean_bader_charge_e": -0.29, "work_function_eV": 4.99, "largest_move_of_a_slab_atom_Å": 0.1, "the_last_copy's_wavenumbers_cm-1": "139 255 360 451 457 2099", "structure_Å": "Si 7.32 10.36 1.82; H 7.32 10.37 3.31"}}, {"copies": 3, "per_nm²": 2.6, "each_further_copy_eV": {"rev-vdW-DF2": -1.73, "r²SCAN+rVV10": -1.92, "optB88-vdW": -1.58, "RPBE": -1.41, "range": "0.51 eV, 31% of their mean size (0.34 eV without RPBE)", "signs": "agree"}, "mean_of_all_copies_eV": {"rev-vdW-DF2": -1.71, "r²SCAN+rVV10": -1.92, "optB88-vdW": -1.57, "RPBE": -1.41}, "in_rev-vdW-DF2": {"copies_by_their_bonds": {"Si to 4 W": 3}, "bonds_to_the_slab_Å": {"Si–W": "2.45 to 2.91"}, "to_the_nearest_other_copy_Å": "3.22 to 4.33", "mean_bader_charge_e": -0.25, "work_function_eV": 4.92, "largest_move_of_a_slab_atom_Å": 0.15, "the_last_copy's_wavenumbers_cm-1": "121 251 368 453 523 2107", "structure_Å": "Si -0.07 7.81 1.83; H 0.00 7.77 3.33; Si 5.47 7.76 1.84; H 5.50 7.80 3.34; Si -3.59 10.33 1.86; H -3.66 10.34 3.35"}}, {"copies": 6, "per_nm²": 5.3, "each_further_copy_eV": {"rev-vdW-DF2": -1.79, "r²SCAN+rVV10": -1.95, "optB88-vdW": -1.64, "RPBE": -1.44, "range": "0.51 eV, 30% of their mean size (0.31 eV without RPBE)", "signs": "agree"}, "mean_of_all_copies_eV": {"rev-vdW-DF2": -1.75, "r²SCAN+rVV10": -1.93, "optB88-vdW": -1.6, "RPBE": -1.42}, "in_rev-vdW-DF2": {"copies_by_their_bonds": {"Si to 4 W": 6}, "bonds_to_the_slab_Å": {"Si–W": "2.46 to 3.03"}, "to_the_nearest_other_copy_Å": "3.19", "mean_bader_charge_e": -0.22, "work_function_eV": 4.81, "largest_move_of_a_slab_atom_Å": 0.15, "the_last_copy's_wavenumbers_cm-1": "95 252 376 443 564 2115", "structure_Å": "Si -0.02 7.80 1.87; H -0.01 7.79 3.37; Si 7.29 2.59 1.87; H 7.30 2.59 3.37; Si 0.02 -0.03 1.87; H 0.01 -0.02 3.37; Si 3.69 5.18 1.87; H 3.68 5.18 3.37; Si 1.70 2.69 1.88; H 1.76 2.64 3.37; Si 9.29 5.08 1.88; H 9.23 5.13 3.37"}}, {"copies": 9, "per_nm²": 7.9, "each_further_copy_eV": {"rev-vdW-DF2": -1.63, "r²SCAN+rVV10": -1.82, "optB88-vdW": -1.43, "RPBE": -1.25, "range": "0.57 eV, 37% of their mean size (0.39 eV without RPBE)", "signs": "agree"}, "mean_of_all_copies_eV": {"rev-vdW-DF2": -1.71, "r²SCAN+rVV10": -1.9, "optB88-vdW": -1.54, "RPBE": -1.36}, "in_rev-vdW-DF2": {"copies_by_their_bonds": {"Si to 4 W": 5, "Si to 3 W": 4}, "bonds_to_the_slab_Å": {"Si–W": "2.42 to 3.15"}, "to_the_nearest_other_copy_Å": "2.73 to 3.13", "contacts_of_bonding_length_between_copies": {"Si–Si": 2}, "mean_bader_charge_e": -0.17, "work_function_eV": 4.48, "largest_move_of_a_slab_atom_Å": 0.12, "the_last_copy_is_bonded": "Si to 4 W", "the_last_copy's_wavenumbers_cm-1": "112 269 347 539 557 2087", "structure_Å": "Si -0.28 8.00 1.90; H -0.20 7.91 3.40; Si 6.99 2.66 1.93; H 7.10 2.62 3.43; Si 0.18 -0.29 1.93; H 0.10 -0.20 3.43; Si 5.79 -0.22 1.90; H 5.71 -0.15 3.39; Si 3.97 4.99 1.90; H 3.86 5.03 3.40; Si 1.80 2.78 1.93; H 1.84 2.75 3.43; Si 9.35 5.21 1.93; H 9.30 5.24 3.43; Si 5.19 7.97 1.90; H 5.28 7.92 3.39; Si -0.92 2.57 1.96; H -0.98 2.49 3.46"}}, {"copies": 12, "per_nm²": 10.5, "each_further_copy_eV": {"rev-vdW-DF2": -1.02, "r²SCAN+rVV10": -1.13, "optB88-vdW": -0.78, "RPBE": -0.56, "range": "0.57 eV, 65% of their mean size (0.35 eV without RPBE)", "signs": "agree"}, "mean_of_all_copies_eV": {"rev-vdW-DF2": -1.54, "r²SCAN+rVV10": -1.7, "optB88-vdW": -1.35, "RPBE": -1.16}, "in_rev-vdW-DF2": {"copies_by_their_bonds": {"Si to 4 W": 6, "Si to 3 W": 6}, "bonds_to_the_slab_Å": {"Si–W": "2.43 to 3.02"}, "to_the_nearest_other_copy_Å": "2.61 to 3.12", "contacts_of_bonding_length_between_copies": {"Si–Si": 8}, "mean_bader_charge_e": -0.13, "work_function_eV": 4.22, "largest_move_of_a_slab_atom_Å": 0.13, "the_last_copy_is_bonded": "Si to 4 W", "the_last_copy's_wavenumbers_cm-1": "152 283 354 509 613 2080", "structure_Å": "Si 4.50 10.32 1.91; H 4.51 10.27 3.41; Si -4.90 7.35 1.99; H -4.97 7.40 3.49; Si 2.76 7.86 1.91; H 2.81 7.86 3.41; Si 4.11 4.93 2.01; H 4.16 5.01 3.51; Si -3.28 10.02 2.01; H -3.34 9.94 3.51; Si -2.30 5.51 1.92; H -2.21 5.44 3.42; Si 1.32 4.83 1.98; H 1.23 4.94 3.47; Si -0.45 2.32 1.98; H -0.58 2.37 3.47; Si 7.37 2.71 1.94; H 7.43 2.74 3.44; Si -0.10 7.69 1.94; H -0.11 7.63 3.44; Si -0.69 10.34 1.93; H -0.59 10.44 3.42; Si 4.67 2.38 1.93; H 4.62 2.25 3.43"}}, {"copies": 14, "per_nm²": 12.3, "each_further_copy_eV": {"rev-vdW-DF2": 0.07, "r²SCAN+rVV10": 0.09, "optB88-vdW": 0.36, "RPBE": 0.55, "range": "0.48 eV, 179% of their mean size (0.29 eV without RPBE)", "signs": "agree"}, "mean_of_all_copies_eV": {"rev-vdW-DF2": -1.31, "r²SCAN+rVV10": -1.45, "optB88-vdW": -1.11, "RPBE": -0.92}, "in_rev-vdW-DF2": {"copies_by_their_bonds": {"Si to 3 W": 11, "Si to 4 W": 3}, "bonds_to_the_slab_Å": {"Si–W": "2.41 to 3.05"}, "to_the_nearest_other_copy_Å": "2.56 to 2.73", "contacts_of_bonding_length_between_copies": {"Si–Si": 19}, "mean_bader_charge_e": -0.13, "work_function_eV": 3.92, "largest_move_of_a_slab_atom_Å": 0.16, "the_last_copy_is_bonded": "Si to 3 W", "the_last_copy's_wavenumbers_cm-1": "225 268 330 551 602 2071", "structure_Å": "Si 4.42 10.27 1.90; H 4.49 10.27 3.39; Si -4.97 7.43 2.00; H -5.04 7.45 3.50; Si 3.19 7.67 1.91; H 3.15 7.71 3.41; Si 4.25 4.76 1.99; H 4.06 4.91 3.48; Si -3.40 10.07 1.93; H -3.40 10.14 3.43; Si -1.83 4.98 1.89; H -1.78 4.94 3.38; Si 1.34 4.82 1.95; H 1.27 4.88 3.45; Si -0.44 2.35 1.99; H -0.45 2.36 3.49; Si 7.61 2.60 1.92; H 7.69 2.68 3.41; Si 0.49 7.52 2.03; H 0.49 7.30 3.51; Si 2.32 2.28 1.96; H 2.32 2.28 3.46; Si -0.36 9.93 1.99; H -0.51 10.11 3.47; Si 5.06 2.23 2.04; H 5.09 1.96 3.52; Si -2.32 7.52 2.01; H -2.20 7.59 3.50"}}, {"copies": 16, "per_nm²": 14.1, "each_further_copy_eV": {"rev-vdW-DF2": 0.43, "r²SCAN+rVV10": 0.54, "optB88-vdW": 0.63, "RPBE": 0.9, "range": "0.47 eV, 75% of their mean size (0.20 eV without RPBE)", "signs": "agree"}, "mean_of_all_copies_eV": {"rev-vdW-DF2": -1.09, "r²SCAN+rVV10": -1.2, "optB88-vdW": -0.89, "RPBE": -0.69}, "in_rev-vdW-DF2": {"copies_by_their_bonds": {"Si to 3 W": 14, "Si to 2 W": 2}, "bonds_to_the_slab_Å": {"Si–W": "2.51 to 3.15"}, "to_the_nearest_other_copy_Å": "2.28 to 2.73", "contacts_of_bonding_length_between_copies": {"Si–Si": 30}, "mean_bader_charge_e": -0.12, "work_function_eV": 3.97, "largest_move_of_a_slab_atom_Å": 0.14, "the_last_copy_is_bonded": "Si to 2 W", "the_last_copy's_wavenumbers_cm-1": "260 297 349 488 655 2134", "structure_Å": "Si 5.10 10.01 2.01; H 4.95 9.96 3.50; Si 6.93 4.84 2.01; H 6.78 4.78 3.50; Si -5.09 7.46 1.97; H -5.13 7.36 3.46; Si 3.20 7.42 1.96; H 3.15 7.44 3.46; Si 4.13 4.81 1.95; H 4.09 4.87 3.44; Si -3.06 9.57 2.27; H -3.26 8.80 3.54; Si 2.30 9.99 1.95; H 2.26 10.05 3.44; Si -1.23 4.39 2.27; H -1.43 3.62 3.54; Si 1.22 4.89 2.03; H 1.57 4.92 3.50; Si -0.22 1.34 2.23; H -0.33 2.02 3.55; Si 7.72 2.28 1.97; H 7.69 2.18 3.46; Si 0.29 7.50 1.96; H 0.46 7.51 3.45; Si 2.12 2.32 1.96; H 2.29 2.33 3.45; Si -0.61 10.07 2.03; H -0.26 10.10 3.50; Si 5.03 2.24 1.96; H 4.98 2.26 3.46; Si -2.05 6.52 2.24; H -2.16 7.20 3.55"}}], "denser_layers": "With 17 copies PET-MAD's relaxations left no such layer: a copy rose out of contact with the slab (23 starts); a copy broke up (9 starts). DFT didn't try that count. So the last row is where the search ended, and a real layer may saturate before or after it.", "whether_the_methods_agree_on_further_copies": {"margin_eV": 0.05, "on_each_member's_sign": {"agree": 7, "disagree": 0}, "on_each_pair's_order": {"agree": 18, "disagree": 0, "too_close_to_tell": 3}}, "run_times": ["a search for a fragment's layers with the learned potential PET-MAD (102 atoms): 1,038 s on 16 vCPUs (Intel Xeon).", "anneals by molecular dynamics, and relaxations with a learned potential, and not DFT, 7 runs (66 to 96 atoms): 68 to 205 s each on one shared H100.", "relaxations with a learned potential, and not DFT, 7 runs (66 to 96 atoms): 1 to 2 s each on one shared H100.", "rev-vdW-DF2 relaxation of a slab in our DFT code, 28 runs (64 to 96 atoms): 75 to 515 s each on 16 vCPUs (AMD EPYC, Intel Xeon).", "rev-vdW-DF2 single point on a slab in our DFT code, with a search for lower electronic states, 9 runs (64 to 96 atoms): 35 to 1,345 s each on 16 vCPUs (AMD EPYC, Intel Xeon).", "r²SCAN+rVV10 single point on a slab in our DFT code, with a search for lower electronic states, 8 runs (64 to 96 atoms): 140 to 780 s each on 16 vCPUs (AMD EPYC, Intel Xeon).", "optB88-vdW single point on a slab in our DFT code, with a search for lower electronic states, 8 runs (64 to 96 atoms): 51 to 136 s each on 16 vCPUs (AMD EPYC, Intel Xeon).", "RPBE single point on a slab in our DFT code, with a search for lower electronic states, 8 runs (64 to 96 atoms): 31 to 110 s each on 16 vCPUs (AMD EPYC, Intel Xeon).", "rev-vdW-DF2 force constants of an adsorbate by finite differences in our DFT code, 7 runs (66 to 96 atoms): 265 to 406 s each on 16 vCPUs (AMD EPYC, Intel Xeon)."]}